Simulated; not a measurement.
{"formula": "Y2CoRh", "space_group": "P4/mmm", "property": "Bader charges", "method": {"name": "r²SCAN, with Bader's analysis of the density", "program": "our DFT code", "known_error": "In our tests on over 100 crystals, our DFT code's and VASP's mean charges of an element differed by 0.01 e in the median, and by about 0.3 e at most, in perchlorates, where our DFT code's match a calculation with all the electrons."}, "notes": ["A Bader charge is not an oxidation state: in a salt it's usually smaller, and in an alloy it also counts how the atoms share the space.", "Our own script averages the atoms' charges, and gives any maximum of the density on a bond between two like atoms of a non-metal or metalloid to those atoms.", "Electrons between the atoms, as in an electride, count as an atom's unless the density has a maximum there.", "The remaining notes are on the crystal's structure and ground state.", "r²SCAN puts the magnetic metals Cr, Fe and Co too low in energy beside many of their compounds, so one that has been made can seem unstable, most of all where that element is among its competing phases.", "r²SCAN can give a metal moments that are too large, or that the real one lacks, and can choose the wrong order."], "values": {"mean_charges_e": {"Y": 1.52, "Co": -1.37, "Rh": -1.68}, "mean_basin_volumes_Å3": {"Y": 15.2, "Co": 22.8, "Rh": 25.8}}, "structure": {"cell": {"a": 3.401, "c": 6.819}, "sites": [["Y", "2g", 0, 0, 0.2481], ["Co", "1c", 0.5, 0.5, 0], ["Rh", "1d", 0.5, 0.5, 0.5]], "relaxed_in": "r²SCAN", "starting_structure": "a calculated one from the Alexandria database"}, "ground_state": {"method": "r²SCAN", "program": "our DFT code", "energy_above_hull_meV_per_atom": 48, "magnetic_order": "ferrimagnetic"}, "run_times": {"this_property": ["Our DFT code, r²SCAN single point with Bader charges (4 atoms, 2,700 k-points, spin-polarised): 70 s on 4 vCPUs (AMD EPYC)."]}}